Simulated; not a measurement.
{"formula": "MgRh2Ga", "space_group": "P4/mmm", "property": "orbital make-up of the electronic states", "method": {"name": "r²SCAN, with Löwdin's projections of the states", "program": "our DFT code", "known_error": "In our tests on 61 crystals, our DFT code and VASP agreed within 0.05 eV on a centre and 1 point on a share nine times in ten, but another choice of orbitals often changes a share by 10 to 60% of itself, and typically moves a centre by 0.1 eV, or by 0.3 for an early metal's d and 0.7 for a metal's p."}, "notes": ["Our DFT code projects the states on free atoms' orbitals, made orthogonal by Löwdin's method, and our own script averages over energy, so counts and shares are approximate.", "A shell's centre is the mean energy of the middle 80% of its filled states, over all its element's atoms, and its marks are the means around their 10% and 90% points. Its count includes its share of the bonds, so a formally empty shell has one too.", "Energies are from the Fermi level, and states are counted down to −12 eV, or −17 for Ga 4s and Ga 4p. A shell may have gaps between its marks, so its centre is a mean and needn't be a level. Weight in a distant band can pull a mark far out, and the centre too.", "Densities of states are of both spins, and are converged to about 5%, except beside narrow peaks and in dips. Those at the Fermi level are averaged over about 0.1 eV, so beside a steep edge they take in its tail.", "The rest of the states lies in shells that aren't named, such as most elements' outer s, or in no orbital, as between the atoms. Most metals' empty p shells aren't projected on, so their neighbours' counts and shares take in part of that weight."], "values": {"filled_shells": {"Rh 4d": {"electrons_per_atom": 8.6, "centre_eV": -2.26, "lower_mark_eV": -4.2, "upper_mark_eV": -0.9}, "Ga 4s": {"electrons_per_atom": 1.1, "centre_eV": -7.2, "lower_mark_eV": -8.9, "upper_mark_eV": -3.6}, "Ga 4p": {"electrons_per_atom": 2.3, "centre_eV": -3.59, "lower_mark_eV": -6.3, "upper_mark_eV": -1.0}}, "states_at_the_fermi_level_per_eV_per_atom": 0.29, "mean_states_per_eV_per_atom_in_ranges_from_the_fermi_level": {"−1.5 to 0 eV": 1.06, "−0.3 to 0 eV": 0.33, "0 to 0.3 eV": 0.27, "0 to 1.5 eV": 0.25}, "shares_at_the_fermi_level_percent": {"Rh 4d": 67, "Ga 4p": 14, "Ga 4s": 2, "the rest": 17}, "states_at_the_fermi_level_per_eV_per_atom_of_its_element": {"Rh 4d": 0.4, "Ga 4s": 0.024, "Ga 4p": 0.17}}, "structure": {"cell": {"a": 4.272, "c": 3.042}, "sites": [["Mg", "1a", 0, 0, 0], ["Rh", "2e", 0, 0.5, 0.5], ["Ga", "1c", 0.5, 0.5, 0]], "relaxed_in": "r²SCAN", "starting_structure": "a calculated one from the Open Quantum Materials Database"}, "ground_state": {"method": "r²SCAN", "program": "our DFT code", "energy_above_hull_meV_per_atom": 9, "magnetic_order": "none"}, "notes_on_the_results": {"notes": ["Within 1.5 eV of the Fermi level the density of states, per eV and atom and averaged over about 0.1 eV, is highest (2.03) at −1.35 eV. It stays above half of that from −2.33 to −0.73 eV, which reaches beyond those 1.5 eV. Within 1.5 eV of the Fermi level it is lowest (0.13) at +0.65 eV.", "The remaining notes are on the crystal's structure and ground state.", "The crystal lies 9 meV per atom above another structure of this formula, one from the Materials Project in space group Fm-3m."]}, "run_times": {"this_property": ["Our DFT code, r²SCAN single point with density of states (4 atoms, 768 k-points, 4,950-point k-mesh for the density of states): 30 s on 4 vCPUs (Intel Xeon)."]}}